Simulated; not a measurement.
{"material": "amorphous Sb₂₂As₁₈Se₆₀", "nominal_atomic_percent": {"As": 18.0, "Sb": 22.0, "Se": 60.0}, "how_its_cells_were_made": "A learned potential (a NEP) cooled 6 melts of about 100 atoms (starting temperature 1200 K) at 0.7 K/ps, under 0.3 GPa, and another, PET-MAD, annealed them. VASP, in r²SCAN+rVV10 without spin, then relaxed each glass's atoms and volume at 0 K. The melts were cooled under a load, which was chosen to bring six trial glasses near their measured densities. So fast a quench leaves more disorder than a real glass has, and the composition may really crystallise or unmix.", "cell": "Number 5 of 6. One cell's values scatter about the glass's.", "atoms_in_the_cell": {"As": 18, "Sb": 22, "Se": 60}, "structure": {"method": "A learned potential's quench, last relaxed in r²SCAN+rVV10 by our DFT code.", "cubic_cell_side_angstrom": 14.297, "positions_angstrom": {"As": [[5.45, 2.9, 3.39], [4.23, 12.21, 1.2], [0.9, 12.75, 13.6], [1.87, 2.17, 4.69], [7.05, 13.79, 2.86], [12.95, 11.13, 1.76], [7.89, 10.63, 9.97], [7.8, 1.4, 6.0], [4.59, 10.37, 11.96], [11.21, 11.73, 8.75], [10.08, 3.37, 0.77], [5.92, 6.99, 7.0], [3.12, 2.09, 10.76], [2.07, 5.36, 8.49], [5.48, 13.35, 11.5], [7.67, 8.05, 4.01], [6.85, 3.0, 13.15], [3.36, 12.93, 6.96]], "Sb": [[9.92, 12.15, 5.13], [9.64, 6.3, 12.81], [8.16, 4.16, 9.48], [11.1, 7.13, 8.44], [7.26, 6.03, 2.1], [1.66, 7.67, 11.23], [12.54, 8.64, 12.28], [4.33, 5.52, 13.87], [1.73, 5.06, 2.63], [10.82, 0.53, 7.98], [12.11, 5.05, 5.66], [13.14, 2.55, 2.56], [1.09, 12.23, 4.13], [13.55, 8.34, 3.95], [4.68, 3.1, 6.73], [11.77, 0.13, 14.16], [13.17, 2.3, 10.81], [1.4, 8.31, 0.33], [9.32, 0.49, 11.16], [0.56, 12.29, 9.68], [3.19, 9.22, 6.48], [8.22, 9.93, 1.18]], "Se": [[2.75, 11.21, 8.66], [12.22, 14.23, 11.56], [2.27, 2.52, 8.56], [6.37, 9.8, 3.03], [4.59, 6.32, 2.02], [13.78, 2.41, 5.14], [6.62, 4.13, 5.23], [4.08, 11.42, 5.25], [13.21, 10.38, 9.07], [1.72, 5.42, 14.25], [1.72, 8.15, 2.95], [9.31, 13.18, 2.59], [13.44, 5.17, 2.5], [10.02, 10.26, 7.41], [8.76, 6.72, 9.61], [3.08, 13.72, 14.0], [12.27, 4.8, 8.28], [12.09, 6.2, 11.55], [6.36, 13.09, 0.61], [10.6, 2.78, 3.08], [9.73, 8.79, 2.94], [3.66, 14.1, 10.12], [11.8, 11.58, 14.08], [12.16, 2.93, 13.96], [6.39, 1.53, 7.98], [4.37, 10.07, 0.05], [5.33, 9.06, 8.03], [8.15, 13.3, 6.63], [14.19, 10.37, 5.47], [1.43, 7.86, 8.71], [1.11, 1.45, 11.97], [4.55, 7.33, 5.08], [2.71, 4.38, 5.24], [6.44, 4.7, 11.51], [4.65, 2.92, 14.12], [9.21, 0.21, 13.74], [1.08, 11.09, 1.07], [10.2, 6.82, 5.97], [6.49, 12.57, 9.47], [14.09, 6.81, 5.92], [9.96, 3.11, 11.1], [6.65, 1.27, 11.35], [4.69, 1.07, 4.76], [10.11, 8.81, 13.15], [2.05, 2.43, 2.29], [13.18, 8.0, 0.43], [1.29, 11.07, 11.9], [10.38, 5.75, 1.02], [7.27, 7.6, 0.07], [4.63, 5.35, 8.44], [1.84, 5.08, 10.87], [9.93, 11.54, 10.89], [13.2, 13.26, 2.92], [7.0, 10.14, 12.18], [1.09, 13.62, 6.34], [7.37, 1.84, 2.37], [4.23, 7.99, 11.55], [9.75, 2.66, 6.85], [13.31, 1.27, 8.43], [11.81, 13.77, 5.84]]}}, "density": {"method": "The volume that VASP's r²SCAN+rVV10 gave after the learned potential's quench.", "known_error": "It was about 4% under the measured density in 32 chalcogenide glasses and films.", "g_per_cm3": 4.98}, "thermal_conductivity": {"method": "Calculated by the harmonic theory of Allen and Feldman, in r²SCAN+rVV10 without spin, by our plane-wave PAW DFT code. That relaxed the cell's atoms again at its volume, to 0.003 eV/Å, and found its force constants by perturbation theory, at 300 eV and Γ. They were interpolated to 4×4×4 wavevectors. The long-ranged forces of the Born charges are left out in this cell, where the filled and empty levels at that k-point, which may be a defect's, lie within 0.5 eV, and the levels there are smeared by 0.05 eV. A mode's diffusivity sums its couplings to the others by the heat flux, and we gave that sum's delta function a Gaussian's standard deviation of 0.35 meV, which is four spacings of the lower half of the modes. The modes have Bose–Einstein statistics, and the structure is frozen at every temperature. Anharmonicity, the long free paths of sound waves, any electrons' heat and a film's interfaces are left out.", "known_error": "It usually reads low, and it failed its check on changes. For about 35 chalcogenide glasses and films at room temperature, it gave a median of about 0.75 of the measured value, and 0.6 to 1.15 for eight in ten. Most bulk selenides read about 0.7, as did Ge₂Sb₂Te₅, the best-measured film, while one laboratory's films and two Te-rich glasses mostly read high. It followed the changes among bulk Ge–Ga–Se glasses, but among like tellurides it did worse than assuming none. Other temperatures are unchecked, and many such glasses soften or crystallise below 600 K.", "at_300_k_w_per_m_k": 0.159, "along_x_y_and_z_at_300_k_w_per_m_k": [0.163, 0.154, 0.159], "by_temperature_w_per_m_k": {"100 K": 0.145, "150 K": 0.153, "200 K": 0.156, "250 K": 0.158, "300 K": 0.159, "400 K": 0.16, "500 K": 0.16, "600 K": 0.16}}, "run_times": ["r²SCAN+rVV10 relaxation, perturbation theory and Allen–Feldman sums in our DFT code (100 atoms): 799 s on 16 vCPUs (AMD EPYC)."]}